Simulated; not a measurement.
{"fragment": "cyclo[CH2CH2CH2CHCH2CH2CHCH]", "formula": "C8H13", "face": "Cu(111)", "about": "Part of a network of reactions for the thermal atomic layer deposition of Cu on itself. The slab was cut from the crystal at rev-vdW-DF2's lattice (a = 3.608 Å), and is 6.2 Å thick, with its lowest 50% of atoms held. In rev-vdW-DF2's tests of this slab with Cl, CO and an adatom, a finer k-mesh than the energies' moved an energy of adsorption by up to 0.02 eV (1.4%), a wider cell (where the site was the same) by 0.03 eV (2.2%), and more held layers by 0.04 eV (3.0%), where the percentages are of those energies' mean size.", "method": "Plane-wave PAW DFT. rev-vdW-DF2 made the structures and vibrations, from starts that learned potentials proposed, and r²SCAN+rVV10, optB88-vdW and RPBE are single points on those structures. optB88-vdW is close kin to rev-vdW-DF2, so their agreement shows little, and RPBE has no dispersion, so it binds large fragments too weakly. A star marks what is adsorbed. Each fragment is alone in its cell on a clean face, where a film that grows is crowded and rough. Energies are electronic, with no zero-point energy unless they say so. The slab is Cu64, with its lowest 32 atoms held, in a cell of 0.90 nm² by 25 Å, with a dipole correction. Its k-mesh is 2×2 shifted for structures and 4×4 shifted for energies, which are extrapolated from a Gaussian smearing of 0.2 eV. Each energy had a search for lower electronic states. rev-vdW-DF2's also tested for a magnet, and the other methods have spin only where it found one. Free molecules and solids were relaxed in rev-vdW-DF2 too, in cells and meshes of their own, and each method has one cutoff for them and the slab. Atoms count as bonded within 1.22 times the sum of their covalent radii plus 0.1 Å, and hollows of different stacking aren't told apart. Wavenumbers are with the slab held still, so by the reduced mass the stretch of a bond to one of its atoms is too low, by up to about half where that atom is much the lighter.", "search": "The learned potential PET-MAD relaxed 112 starts, which were made by docking it at random sites. It then tried 96 changes to the lowest. Another learned potential relaxed 144 more starts. DFT relaxed 5 of the proposed structures.", "known_errors": ["Against 9 binding energies of H, O and small molecules on Ru, Rh and Ir, derived from measurements, the mean absolute error was 0.33 eV (29% of the mean size) in rev-vdW-DF2, 0.49 (43%) in r²SCAN+rVV10, 0.33 (29%) in optB88-vdW and 0.29 (25%) in RPBE. In rev-vdW-DF2, all of them were too strong. RPBE's error is mostly that of NH₃ and two alkanes, which it binds too weakly or not at all. In rev-vdW-DF2, 7 differences between them of over 0.2 eV (0.61 on average) were 25% off, and 100% had the right sign. So rev-vdW-DF2 missed our pass mark (0.2 eV and 25%, with differences under 50% off and 85% right in sign). Trends between faces are barely tested. No measured case had a halogen, a precursor or a large ligand, or was on Mo or a compound.", "A random 75 early fragments were searched again, about three times as hard and from another seed. In rev-vdW-DF2 that found a state over 0.1 eV lower (3% of a mean formation energy) in 6 of them, by at most 0.8 eV. The larger ones among them had had about 50 to 65 starts on PET-MAD, where later ones have 112."], "first_starts_that_became_something_else_on_PET-MAD": {"[CH]1[CH2][CH2][CH]2[CH2][CH2][CH2][CH]12*": 14, "[CH]1[CH2][CH2][CH2][CH]2[CH2][CH2][CH]12*": 5, "cyclo[CCH2CH2CH2CH2CH2CH2CH]*": 1}, "formation_energy_eV": {"reaction": "8 CH4(g) → cyclo[CH2CH2CH2CHCH2CH2CHCH]* + 9.5 H2(g)", "rev-vdW-DF2": 7.39, "r²SCAN+rVV10": 8.01, "optB88-vdW": 7.24, "RPBE": 10.07, "range": "2.83 eV, 35% of their mean size (0.77 eV without RPBE)", "signs": "agree"}, "in_rev-vdW-DF2": {"bonded": "C to 1 Cu", "bonds_to_the_slab_Å": {"C14–Cu(s)": [2.08]}, "own_bonds_Å": {"C1–C3": 1.35, "C3–C5": 1.5, "C5–C8": 1.54, "C8–C11": 1.53, "C11–C14": 1.54, "C14–C16": 1.54, "C1–C19": 1.49, "C16–C19": 1.54}, "bader_charge_e": -0.22, "bader_charges_e": {"C1": -0.05, "C3": -0.06, "C5": 0.05, "C8": 0.04, "C11": 0.04, "C14": -0.18, "C16": 0.04, "C19": 0.05}, "work_function_eV": {"clean": 5.02, "with_it": 4.12}, "d_band_centre_of_the_bonded_atoms_when_clean_eV": -2.44, "largest_move_of_a_slab_atom_Å": 0.26, "wavenumbers_cm-1": "38 48 64 79 115 171 176 242 259 268 317 378 449 494 563 570 694 724 792 803 836 859 880 944 963 978 985 1045 1063 1088 1106 1134 1158 1186 1208 1230 1242 1249 1275 1293 1309 1320 1339 1365 1377 1391 1395 1425 1445 1617 2708 2734 2795 2840 2868 2894 2908 2928 2934 2959 2964 2976 2990", "poses_and_their_eV_above_it_on_the_structures_mesh": [["C to 1 Cu", 0.0], ["C to 2 Cu", 0.04], ["C to 1 Cu", 0.19]], "structure_Å": "C1 0.00 0.00 2.94; H2 0.41 0.86 2.40; C3 0.68 -1.16 2.93; H4 1.64 -1.20 2.39; C5 0.28 -2.40 3.68; H6 -0.02 -2.13 4.71; H7 1.16 -3.05 3.78; C8 -0.85 -3.24 3.06; H9 -0.89 -4.20 3.59; H10 -0.54 -3.51 2.02; C11 -2.28 -2.68 3.01; H12 -2.91 -3.52 2.66; H13 -2.60 -2.48 4.05; C14 -2.65 -1.46 2.15; H15 -3.75 -1.58 1.99; C16 -2.56 -0.10 2.88; H17 -2.73 0.73 2.16; H18 -3.41 -0.04 3.59; C19 -1.28 0.20 3.69; H20 -1.35 1.24 4.05; H21 -1.28 -0.45 4.58; Cu(s) -1.80 -1.43 0.26"}, "run_times": ["a search for a fragment's poses with the learned potential PET-MAD (85 atoms): 521 s on 16 vCPUs (Intel Xeon).", "relaxations with a learned potential, and not DFT (85 atoms): 14 s on one shared H100.", "rev-vdW-DF2 relaxation of a slab, 6 runs (64 to 85 atoms): 33 to 745 s each on 16 vCPUs (AMD EPYC, Intel Xeon).", "rev-vdW-DF2 single point on a slab, with a search for lower electronic states, 3 runs (64 to 85 atoms): 22 to 365 s each on 16 vCPUs (AMD EPYC).", "r²SCAN+rVV10 single point on a slab, with a search for lower electronic states, 2 runs (64 to 85 atoms): 210 to 352 s each on 16 vCPUs (AMD EPYC, Intel Xeon).", "optB88-vdW single point on a slab, with a search for lower electronic states, 2 runs (64 to 85 atoms): 73 to 176 s each on 16 vCPUs (Intel Xeon).", "RPBE single point on a slab, with a search for lower electronic states, 2 runs (64 to 85 atoms): 50 to 93 s each on 16 vCPUs (AMD EPYC, Intel Xeon).", "rev-vdW-DF2 force constants of an adsorbate by finite differences in the DFT code, 4 runs (85 atoms): 560 to 1,713 s each on 16 vCPUs (AMD EPYC, Intel Xeon)."]}